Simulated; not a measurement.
{"formula": "MoTe2", "space_group": "P2_1/m", "property": "dilute substitutional solute", "of": {"solute": "Mn"}, "method": {"name": "r²SCAN+rVV10 supercell, relaxed in a fixed cell and corrected for its strain", "program": "dft", "known_error": "In pure non-magnetic metals, plain r²SCAN missed 22 measured heats of solution by 0.13 eV on average and up to 0.5, 32 changes of volume by 0.6 Å³ and up to 3.8, with transition metals' the worst, and 18 bindings with a vacancy by 0.07 eV and up to 0.2, and all three heats at saturation were 0.3 to 0.7 eV too high; no compound was checked."}, "notes": ["One atom of Mn took the place of one of Mo or Te in a supercell of 48 atoms that repeats every 9.4 Å, and the atoms were relaxed in the fixed cell. Each of six unlike sites was calculated.", "An element's sites are numbered in the order in which the structure lists them.", "The values leave out spin–orbit coupling."], "structure": {"cell": {"a": 6.321, "b": 3.493, "c": 14.178, "beta": 92.65}, "sites": [["Mo", "2e", 0.1791, 0.25, 0.4929], ["Mo", "2e", 0.6807, 0.25, 0.0074], ["Te", "2e", 0.0838, 0.25, 0.1022], ["Te", "2e", 0.4078, 0.25, 0.8549], ["Te", "2e", 0.5614, 0.25, 0.3976], ["Te", "2e", 0.9356, 0.25, 0.645]], "relaxed_in": "r²SCAN+rVV10", "starting_structure": "a calculated one from the Materials Project"}, "values": {"replaces": "Mo", "site": ["Mo", "2e", 0.1791, 0.25, 0.4929], "heat_of_solution_from_its_element_eV": -0.46, "chemical_potential_of_the_replaced_atom_for_that_heat_from_its_element_eV": -0.87, "heat_of_solution_at_saturation_eV": 0.75, "change_of_volume_Å3_per_solute_atom": 0.5, "solute_moment_μB": 2.9}, "ground_state": {"method": "r²SCAN+rVV10", "program": "dft", "energy_above_hull_meV_per_atom": 15, "magnetic_order": "none"}, "notes_on_the_results": {"notes": ["Its heat of solution on Mo1 is −0.46 eV, counted from antiferromagnetic δ-Mn (space group Im-3m, lower in r²SCAN+rVV10 than its usual form), so dissolving it gives off heat. That is for the growth of the host that favours the solute most, with a chemical potential, counted from the element at 0 K, of −0.87 eV for Mo, in equilibrium with elemental Te. The heat would be −0.44 eV on Mo2, 1.39 eV on Te3, 1.43 eV on Te1, 2.06 eV on Te2 and 2.10 eV on Te4, in the growth that favours each. So those differences needn't be site preferences. The Mn prefers the site of Mo1 to that of Te3 by 2.15 eV where the host is grown poorest in Mo, and the site of Mo1 to that of Te3 by 1.27 eV where it is poorest in Te. At saturation the heat on Mo1 is 0.75 eV, with chemical potentials, counted from the elements at 0 K, of −1.06 eV for Mn and −0.72 eV for Mo, in equilibrium with solid MnTe₂ from the Materials Project. The higher the heat at saturation, the less dissolves.", "With the Mn on Mo1, relaxing moves the nearest atoms: 6 Te by 0.08 Å inwards on average; 2 Mo by 0.09 Å outwards. The Mn ends 0.05 Å off the site, and as nearest neighbours has 6 Te at 2.65 to 2.70 Å and 2 Mo at 2.99 Å. By the cell's stress and the host's bulk modulus, each atom of Mn would swell the crystal by 0.5 Å³, or 2% of a mean atom's volume. The Mn has a moment of 2.89 μB. A real solute's may fluctuate or be screened, which this calculation can't show, and its size and heat depend on it. The cell has a net moment of 1.29 μB, along the solute's. The host's largest moments, up to 0.38 μB, are on 2 Mo at 2.9 Å from the solute's site.", "On Mo2 the Mn would change the volume by +0.6 Å³, has a moment of 2.88 μB, and has 6 Te at 2.65 to 2.70 Å and 2 Mo at 2.99 Å. On Te3 it would change the volume by −2.7 Å³, has a moment of 4.20 μB, and has 3 Mo at 2.69 to 2.83 Å. On Te1 it would change the volume by −2.6 Å³, has a moment of 4.19 μB, and has 3 Mo at 2.69 to 2.83 Å. On Te2 it would change the volume by −8.4 Å³, has a moment of 4.22 μB, and has 3 Mo at 2.74 to 2.86 Å.", "No site between the atoms was calculated. Each cell was relaxed again after the Mn had been pushed 0.3 Å off its place, so that no symmetry could hold it. That gained no more than 0.02 eV. A lower form may still have been missed. Zero-point motion and the entropy of vibrations are left out.", "The remaining notes are on the crystal's structure and ground state.", "The crystal lies 15 meV per atom above another structure of this formula, a measured one (COD 9009147) in space group P6_3/mmc."]}, "run_times": {"this_property": ["Choice of a supercell: 3 s on 16 vCPUs (Intel Xeon).", "r²SCAN+rVV10 single point (12 atoms, 480 k-points): 21 s on 16 vCPUs (AMD EPYC).", "r²SCAN+rVV10 single point, 19 runs: from 19 s (12 atoms, 480 k-points) to 4.8 min (48 atoms, 120 k-points, spin-polarised) on 16 vCPUs (AMD EPYC), summing to 42 min.", "r²SCAN+rVV10 relaxation in a fixed cell, 24 runs (48 atoms, 16 k-points): from 39 s (6 steps) to 5.9 min (spin-polarised, 19 steps) on 16 vCPUs (AMD EPYC), summing to 57 min.", "Together these used 26 vCPU-hours.", "Its runs, timed or not, include those on the perfect crystal, but not any shared ones behind its elements' energies and its competing phases."]}}